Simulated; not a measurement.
{"formula": "Sc3As", "space_group": "Pnma", "property": "relaxed structure and formation energy", "method": {"name": "r²SCAN", "program": "dft", "known_error": "On compounds other than oxides and halides in our tests, it missed measured formation enthalpies by 0.06 eV per atom and volumes by 1.6% on average. Its competing phases and elements may have used any of our builds. Put on one zero, their energies agreed within 0.13 meV per atom in nine of ten, but about one magnetic run in fifty ended in another state."}, "notes": ["A learned potential took the relaxation's first steps, and DFT finished it. No distortion of lower symmetry was looked for, except any that an order of spins or orbitals brings, so the crystal may be unstable against one.", "The hull is built from a list of measured and predicted phases of these elements, in the same method. Most of those were relaxed by a learned potential and then loosely by DFT, which in a few left the potential's cell as it was.", "In our tests the cohesive energies of 22 transition metals missed by 0.4 eV per atom on average, and a compound carries its elements' errors in proportion.", "The states at the Fermi level are averaged over about 0.1 eV.", "A label such as Sc1 counts that element's sites, in the structure's order."], "values": {"formation_energy_eV_per_atom": -0.823, "energy_above_hull_meV_per_atom": 7, "cohesive_energy_eV_per_atom": 4.56, "band_gap_eV": 0.0, "states_at_fermi_level_per_eV_per_atom": 0.53, "unenhanced_sommerfeld_coefficient_mJ_per_K2_per_mol_of_atoms": 1.24, "density_g_per_cm3": 4.0, "volume_Å3_per_atom": 21.76, "magnetic_order": "none", "dimensions_of_bonding": 3, "is_polar": false, "nearest_neighbours_Å": {"Sc–As": 2.73}, "neighbours": {"Sc1": "3 As (1 at 2.74, 1 at 2.77 and 1 at 3.45 Å, the nearest two 140° apart) and 12 Sc at 3.18 to 3.67 Å", "Sc2": "3 As (1 at 2.73, 1 at 2.76 and 1 at 2.91 Å) and 11 Sc at 3.10 to 3.66 Å", "As": "9 Sc (8 at 2.73 to 2.91 and 1 at 3.45 Å)"}, "lowest_mixture_of_other_formulas": [{"formula": "Sc7As3", "space_group": "I4/mcm", "share_of_atoms": 0.833, "formation_energy_eV_per_atom": -0.996, "structure_is_from": "the Materials Project"}, {"formula": "Sc", "share_of_atoms": 0.167}], "energy_above_that_mixture_meV_per_atom": 7}, "structure": {"cell": {"a": 6.877, "b": 8.632, "c": 5.865}, "sites": [["Sc", "4c", 0.0236, 0.25, 0.1418], ["Sc", "8d", 0.1803, 0.0473, 0.6432], ["As", "4c", 0.3744, 0.25, 0.9199]], "relaxed_in": "r²SCAN", "before_relaxation": {"source": "a calculated one from the Alexandria database", "space_group": "Pnma", "cell": {"a": 6.921, "b": 8.617, "c": 5.838}, "sites": [["Sc", "4c", 0.0232, 0.25, 0.1358], ["Sc", "8d", 0.1814, 0.0463, 0.6434], ["As", "4c", 0.3777, 0.25, 0.9201]]}}, "notes_on_the_results": {"notes": ["Through its 3 As, Sc1 shares edges with 2 Sc, and corners with 20 Sc (Sc–As–Sc 65 to 141°). Through its 3 As, Sc2 shares edges with 3 Sc, and corners with 18 Sc (Sc–As–Sc 65 to 140°).", "The formation energy is relative to hcp Sc (ferromagnetic in r²SCAN, unlike the real metal; the moments lower that metal by about 40 meV per Sc atom) and black As (not its usual form).", "Learned potentials relaxed some other structures of this formula and put them higher, and DFT didn't calculate them. The nearest is in space group P6_3/mmc, and is estimated to lie about 300 meV per atom higher.", "The relaxed crystal is itself among the listed phases, one built by analogy with a form of Sc₃P.", "No lower state came from starting with parallel or opposed spins."]}, "run_times": {"relaxation_and_ground_state": ["The learned potential PET-MAD, first guess at the structure, which DFT may not use (16 atoms): 15 s on 4 vCPUs (Intel Xeon).", "r²SCAN single point, 2 runs (16 atoms): 20 s (144 k-points, light settings) and 31 s (24 k-points, spin-polarised) on 4 vCPUs (AMD EPYC).", "r²SCAN single point, 9 runs (16 atoms): from 10 s to 62 s (both of those: 144 k-points, spin-polarised, light settings) on 16 vCPUs (AMD EPYC), summing to 3.7 min.", "r²SCAN relaxation (16 atoms, 120 k-points, 5 steps): 18 s on 16 vCPUs (AMD EPYC).", "r²SCAN single point with band energies (16 atoms, 144 k-points, bands at 150 k-points): 15 s on 16 vCPUs (AMD EPYC).", "Together these used 72 vCPU-minutes."]}}